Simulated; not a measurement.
{"formula": "Sc2Cu3Al", "space_group": "P6_3/mmc", "property": "relaxed structure and formation energy", "method": {"name": "r²SCAN", "program": "dft", "known_error": "On alloys and other crystals with few anions or none in our tests, it missed measured formation enthalpies by 0.05 eV per atom and volumes by 1.5% on average. Its competing phases and elements may have used any of our builds. Put on one zero, their energies agreed within 0.13 meV per atom in nine of ten, but about one magnetic run in fifty ended in another state."}, "notes": ["A learned potential took the relaxation's first steps, and DFT finished it. No distortion of lower symmetry was looked for, except any that an order of spins or orbitals brings, so the crystal may be unstable against one.", "The hull is built from a list of measured and predicted phases of these elements, in the same method. Most of those were relaxed by a learned potential and then loosely by DFT, which in a few left the potential's cell as it was.", "In our tests the cohesive energies of 22 transition metals missed by 0.4 eV per atom on average, and a compound carries its elements' errors in proportion.", "The states at the Fermi level are averaged over about 0.1 eV.", "The formation energy is relative to hcp Sc (ferromagnetic in r²SCAN, unlike the real metal; the moments lower that metal by about 40 meV per Sc atom), fcc Cu and fcc Al.", "Our list of phases has no other structure of this formula, so none was compared."], "structure": {"cell": {"a": 5.145, "c": 8.072}, "sites": [["Sc", "4f", "1/3", "2/3", 0.0558], ["Cu", "6h", 0.8298, 0.6596, 0.25], ["Al", "2a", 0, 0, 0]], "relaxed_in": "r²SCAN", "before_relaxation": {"source": "a calculated one from the Alexandria database", "space_group": "P6_3/mmc", "cell": {"a": 5.188, "c": 8.124}, "sites": [["Sc", "4f", "1/3", "2/3", 0.0547], ["Cu", "6h", 0.8298, 0.6596, 0.25], ["Al", "2a", 0, 0, 0]]}}, "values": {"formation_energy_eV_per_atom": -0.377, "energy_above_hull_meV_per_atom": 2, "cohesive_energy_eV_per_atom": 4.27, "band_gap_eV": 0.0, "states_at_fermi_level_per_eV_per_atom": 0.6, "unenhanced_sommerfeld_coefficient_mJ_per_K2_per_mol_of_atoms": 1.42, "density_g_per_cm3": 5.52, "volume_Å3_per_atom": 15.42, "magnetic_order": "none", "dimensions_of_bonding": 3, "is_polar": false, "nearest_neighbours_Å": {"Cu–Al": 2.52, "Cu–Cu": 2.52, "Sc–Cu": 2.86}, "neighbours": {"Sc": "9 Cu (3 at 2.86 and 6 at 3.01 Å), 3 Al at 3.00 Å and 4 Sc (3 at 3.10 and 1 at 3.13 Å)", "Cu": "4 Cu (2 at 2.52 and 2 at 2.63 Å), 2 Al at 2.52 Å and 6 Sc (2 at 2.86 and 4 at 3.01 Å) [icosahedron]", "Al": "6 Cu at 2.52 Å and 6 Sc at 3.00 Å [icosahedron]"}, "lowest_mixture_of_other_formulas": [{"formula": "ScCu2Al", "space_group": "Fm-3m", "share_of_atoms": 0.667, "formation_energy_eV_per_atom": -0.435, "structure_is_from": "the Materials Project"}, {"formula": "ScCu", "space_group": "Pm-3m", "share_of_atoms": 0.333, "formation_energy_eV_per_atom": -0.27, "structure_is_from": "the Materials Project"}], "energy_above_that_mixture_meV_per_atom": 2}, "notes_on_the_results": {"notes": ["The relaxed crystal is itself among the listed phases, one from Alexandria.", "No lower state came from starting with parallel or opposed spins."]}, "run_times": {"relaxation_and_ground_state": ["The learned potential PET-MAD, first guess at the structure, which DFT may not use (12 atoms): 12 s on 4 vCPUs (AMD EPYC).", "r²SCAN single point, 10 runs (12 atoms): from 9 s (245 k-points, light settings) to 25 s (245 k-points, spin-polarised, light settings) on 4 vCPUs (AMD EPYC), summing to 2.5 min.", "r²SCAN single point, 2 runs (24 atoms, 120 k-points, spin-polarised, light settings): 20 to 22 s each on 16 vCPUs (AMD EPYC).", "r²SCAN relaxation (12 atoms, 320 k-points, 5 steps): 9 s on 16 vCPUs (AMD EPYC).", "r²SCAN single point with band energies (12 atoms, 320 k-points, bands at 125 k-points): 13 s on 16 vCPUs (AMD EPYC).", "Together these used 28 vCPU-minutes."]}}